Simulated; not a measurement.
{"formula": "TiCo4Ga5", "space_group": "P4/mmm", "property": "magnetic ground state among collinear orders", "method": {"name": "r²SCAN", "program": "dft", "known_error": "On metals of V to Ni other than oxides and halides in our tests, it told rightly whether a magnet has a net moment or is an antiferromagnet in 82 of 96, made strong magnets' net moments 14% too large on average, and gave moments to 13 of 22 that have no magnetic order. Its competing phases and elements may have used any of our builds. Put on one zero, their energies agreed within 0.13 meV per atom in nine of ten, but about one magnetic run in fifty ended in another state."}, "notes": ["The moments are spins alone, and a site's is that within a sphere whose radius is about 0.4 of its atom's shortest bond.", "A label such as Co1 counts that element's sites, in the structure's order.", "r²SCAN puts the magnetic metals Cr, Fe and Co too low in energy beside many of their compounds, so one that has been made can seem unstable, most of all where that element is among its competing phases.", "Plain r²SCAN's moments in the antiferromagnetic metals that we tested were about right where the measured ones are large, but 1 to 2 μB too high where those are about 2 μB or less. Plain r²SCAN also gives moments, small or large, to many metals that have no magnetic order."], "caution": "Some of these results are doubtful; see the notes after them.", "values": {"magnetic_order": "antiferromagnetic", "kind_of_order_is_decided_in_this_method": true, "net_moment_μB_per_formula_unit": 0.0, "site_moments_μB": {"Ti": [0.1, -0.1], "Co1": [0.84, -0.84], "Co2": [0.68, -0.68]}, "list_of_orders": [{"order": "spins opposed in all of the Co2–Co2 pairs at 2.81 Å, all of the Co1–Co2 pairs at 2.83 Å, none of the Co1–Co1 pairs at 2.87 Å and none at 6.62 Å", "energy_meV_per_magnetic_atom": -11.5}, {"order": "spins opposed in all of the Co2–Co2 pairs at 2.81 Å, all of the Co1–Co2 pairs at 2.83 Å, none of the Co1–Co1 pairs at 2.87 Å and all at 6.62 Å", "energy_meV_per_magnetic_atom": -9.6}, {"order": "the ground state's order (spins opposed in none of the Co2–Co2 pairs at 2.81 Å, none of the Co1–Co2 pairs at 2.83 Å, half of the Co1–Co1 pairs at 2.87 Å and none at 6.62 Å)", "energy_meV_per_magnetic_atom": -6.0}, {"order": "spins opposed in none of the Co2–Co2 pairs at 2.81 Å, all of the Co1–Co2 pairs at 2.83 Å, none of the Co1–Co1 pairs at 2.87 Å and none at 6.62 Å", "energy_meV_per_magnetic_atom": 0}]}, "structure": {"cell": {"a": 2.849, "c": 15.3}, "sites": [["Ti", "1a", 0, 0, 0], ["Co", "2g", 0, 0, 0.2188], ["Co", "2g", 0, 0, 0.4065], ["Ga", "1d", 0.5, 0.5, 0.5], ["Ga", "2h", 0.5, 0.5, 0.1243], ["Ga", "2h", 0.5, 0.5, 0.3122]], "relaxed_in": "r²SCAN", "starting_structure": "a calculated one from the Alexandria database"}, "ground_state": {"method": "r²SCAN", "program": "dft", "energy_above_hull_meV_per_atom": 80}, "notes_on_the_results": {"notes": ["By their coarse meshes of k-points, the list's energies can be several meV off.", "Spins are opposed in half of the Co1–Co1 pairs at 2.85 Å and in 2/5 of the Co2–Co2 pairs at 2.85 Å. The spins form alternating (100) layers, 2.8 Å apart.", "This is the lowest state found from 27 collinear starts. The list's distances and energies, per Co, are from rougher runs with fewer k-points, on the structure relaxed from parallel spins. With the two compared states relaxed and with the full k-points, this state lies 14.1 meV per Co below the state that parallel spins led to. The order that is lowest in the list ends 2.1 meV per Co above this one. Some spins of a parallel start turned over by themselves, so there is no relaxed parallel state to compare with. The list leaves out further states, from −4.4 up.", "In its magnetic order, a distortion strains the crystal by up to 1.2%, which is averaged out in the structure that is given."]}}